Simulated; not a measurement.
{"formula": "ZrRe2", "space_group": "P6_3/mmc", "property": "orbital make-up of the electronic states", "method": {"name": "r²SCAN, with Löwdin's projections of the states", "program": "our DFT code", "known_error": "In our tests on 61 crystals, our DFT code and VASP agreed within 0.05 eV on a centre and 1 point on a share nine times in ten, but another choice of orbitals often changes a share by 10 to 60% of itself, and typically moves a centre by 0.1 eV, or by 0.3 for an early metal's d and 0.7 for a metal's p."}, "notes": ["Our DFT code projects the states on free atoms' orbitals, made orthogonal by Löwdin's method, and our own script averages over energy, so counts and shares are approximate.", "A shell's centre is the mean energy of the middle 80% of its filled states, over all its element's atoms, and its marks are the means around their 10% and 90% points. Its count includes its share of the bonds, so a formally empty shell has one too.", "Energies are from the Fermi level, and states are counted down to −12 eV, or −17 for Zr 4d. A shell may have gaps between its marks, so its centre is a mean and needn't be a level. Weight in a distant band can pull a mark far out, and the centre too.", "Densities of states are of both spins, and are converged to about 5%, except beside narrow peaks and in dips. Those at the Fermi level are averaged over about 0.1 eV, so beside a steep edge they take in its tail.", "The rest of the states lies in shells that aren't named, such as most elements' outer s, or in no orbital, as between the atoms. Most metals' empty p shells aren't projected on, so their neighbours' counts and shares take in part of that weight.", "These states are calculated without spin–orbit coupling, which would split Re 5d."], "values": {"filled_shells": {"Zr 4d": {"electrons_per_atom": 3.0, "centre_eV": -2.51, "lower_mark_eV": -5.1, "upper_mark_eV": -0.6}, "Re 5d": {"electrons_per_atom": 5.9, "centre_eV": -3.16, "lower_mark_eV": -5.3, "upper_mark_eV": -0.9}}, "states_at_the_fermi_level_per_eV_per_atom": 0.76, "mean_states_per_eV_per_atom_in_ranges_from_the_fermi_level": {"−1.5 to 0 eV": 0.68, "−0.3 to 0 eV": 0.85, "0 to 0.3 eV": 0.92, "0 to 1.5 eV": 0.84}, "shares_at_the_fermi_level_percent": {"Re 5d": 64, "Zr 4d": 27, "the rest": 8}, "states_at_the_fermi_level_per_eV_per_atom_of_its_element": {"Zr 4d": 0.62, "Re 5d": 0.73}}, "structure": {"cell": {"a": 5.274, "c": 8.651}, "sites": [["Zr", "4f", "1/3", "2/3", 0.0621], ["Re", "2a", 0, 0, 0], ["Re", "6h", 0.8286, 0.6572, 0.25]], "relaxed_in": "r²SCAN", "starting_structure": "a calculated one from the Materials Project"}, "ground_state": {"method": "r²SCAN", "program": "our DFT code", "energy_above_hull_meV_per_atom": 0, "magnetic_order": "none"}, "notes_on_the_results": {"notes": ["Within 1.5 eV of the Fermi level the density of states, per eV and atom and averaged over about 0.1 eV, is highest (1.20) at +0.35 eV. It stays above half of that from −0.42 to +0.97 eV. Within 1.5 eV of the Fermi level it is lowest (0.36) at −0.65 eV."]}, "run_times": {"this_property": ["Our DFT code, r²SCAN single point with density of states (12 atoms, 256 k-points, 1,800-point k-mesh for the density of states): 19 s on 16 vCPUs (AMD EPYC)."]}}